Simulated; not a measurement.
{"formula": "MnZrF6", "space_group": "R-3", "property": "dielectric response", "method": {"name": "r²SCAN+U (U = 1.7 eV on Mn) finite displacements for the vibrations and the Born charges, by forces and Berry phases, and HSE06 perturbation theory for the electronic permittivity, at 0 K, in its magnetic order", "program": "dft", "known_error": "In our tests of this method on magnetic insulators in which HSE06 gave a value, most of them with a U, the electronic permittivity was typically 5% from the measured one (12 crystals, whose mean errors reached 10%), and the static one typically 7% (15, many measured at room temperature, whose mean errors reached 21%)."}, "notes": ["Perturbation theory here doesn't take r²SCAN with spin, so the electronic permittivity is HSE06's, on the same structure.", "The indices and the reflectance, at normal incidence, hold well below the gap and above the vibrations, and the polarisability is by Clausius and Mossotti's relation. A single permittivity is a mean over directions, and the single index and the reflectance follow from the mean electronic permittivity. The principal indices are listed lowest first, and the birefringence is their spread.", "Tensors have x along a and y in the plane of a and b, and a Born tensor is that of the atom at its site's listed position, with a row for each direction of the field.", "The listed frequencies are harmonic, at Γ and transverse, with each degenerate set given once. Stability away from Γ wasn't calculated.", "The remaining notes are on the crystal's structure and ground state.", "In our tests on five chlorides and bromides, the gap in r²SCAN with a U was up to 1.5 eV too narrow. We have tested no fluoride, whose gap may be several eV too narrow.", "r²SCAN+U can choose the wrong magnetic order, or give one to a crystal that really has none."], "structure": {"cell": {"a": 5.638, "c": 14.336}, "sites": [["Mn", "3a", 0, 0, 0], ["Zr", "3b", 0, 0, 0.5], ["F", "18f", 0.0079, 0.4287, 0.2479]], "relaxed_in": "r²SCAN+U (U = 1.7 eV on Mn)", "starting_structure": "a guess, made by putting other elements into another crystal's structure, and relaxing or resizing it with learned potentials"}, "values": {"static_permittivity": 6.59, "electronic_permittivity": 2.06, "ionic_permittivity": 4.53, "refractive_index": 1.44, "principal_refractive_indices": [1.435, 1.435, 1.44], "birefringence": 0.005, "reflectance_below_the_gap": 0.032, "electronic_polarisability_Å3_per_formula_unit": 8.22, "static_permittivity_tensor": [[6.46, 0, 0], [0, 6.46, 0], [0, 0, 6.85]], "electronic_permittivity_tensor": [[2.06, 0, 0], [0, 2.06, 0], [0, 0, 2.07]], "born_charges_e": [{"site": "Mn", "mean": 2.57, "tensor": [[2.54, -0.21, 0], [0.21, 2.54, 0], [0, 0, 2.62]]}, {"site": "Zr", "mean": 4.68, "tensor": [[4.66, 0.22, 0], [-0.22, 4.66, 0], [0, 0, 4.71]]}, {"site": "F", "mean": -1.21, "tensor": [[-1.37, -0.51, 0.66], [-0.51, -1.03, 0.47], [0.66, 0.47, -1.22]]}], "infrared_active_frequencies_cm-1": [117, 130, 163, 164, 278, 279, 490, 490], "permittivity_that_each_adds": [0.11, 0.08, 1.85, 1.08, 0.2, 0.03, 0.77, 0.41], "other_optical_frequencies_cm-1": [61, 123, 229, 239, 468, 630], "highest_polar_longitudinal_frequency_cm-1": 635}, "ground_state": {"method": "r²SCAN+U", "program": "dft", "energy_above_hull_meV_per_atom": 16, "magnetic_order": "antiferromagnetic"}, "notes_on_the_results": {"notes": ["Of the 4.53 that the ions add to the mean permittivity, 1.85 comes from the vibration at 163 cm⁻¹ (kinetic energy 56% F, 30% Mn and 15% Zr), 1.08 from that at 164 cm⁻¹ (71% F, 17% Mn and 12% Zr) and 0.77 from that at 490 cm⁻¹ (80% F and 20% Zr). The lowest vibration that adds 0.1 or more is at 117 cm⁻¹ (98% F), and adds 0.11. The polar vibrations' mean frequency, weighted by what each adds and taken over inverse squares, is 186 cm⁻¹.", "The lowest optical vibration's kinetic energy is 100% F, and the highest one's 100% F.", "The structure's symmetry forbids piezoelectricity.", "For comparison, the crystal was relaxed again and calculated wholly in PBEsol, with a U of 3.9 eV on Mn. Its volume there is 6.7% larger, and its space group is Fm-3m. Its gap on the k-mesh is then 5.05 eV. That gives a mean electronic permittivity of 2.15 and a static one of 6.73, with the lowest vibration at 20 cm⁻¹. That relaxation, and any run in PBEsol with phonons or Berry phases, count in this record's times, but not in its values.", "The remaining notes are on the crystal's structure and ground state.", "The crystal lies 16 meV per atom above another structure of this formula, one from our own calculations in space group C2/m."]}, "run_times": {"this_property": ["r²SCAN+U finite-difference Γ-point phonons with their ground state (16 atoms, 32 k-points, spin-polarised): 58 s on 16 vCPUs (AMD EPYC).", "r²SCAN+U single point with Berry-phase polarisation (16 atoms, 4×4×4 k-mesh, spin-polarised): 18 s on 4 vCPUs (AMD EPYC).", "r²SCAN+U single point with Berry-phase polarisation, 8 runs (16 atoms, 4×4×4 k-mesh, spin-polarised): 15 to 23 s each on 16 vCPUs (AMD EPYC), summing to 2.3 min.", "HSE06 single point (16 atoms, 16 k-points, spin-polarised): 16 s on 16 vCPUs (AMD EPYC).", "HSE06 DFPT permittivity and Born charges with their ground state (16 atoms, 16 k-points, further k-points of its own for the field's response, spin-polarised): 1.9 min on 32 vCPUs (AMD EPYC).", "PBEsol+U single point (16 atoms, 32 k-points, spin-polarised): 10 s on 4 vCPUs (AMD EPYC).", "PBEsol+U relaxation (16 atoms, 32 k-points, spin-polarised, 9 steps): 22 s on 4 vCPUs (AMD EPYC).", "PBEsol+U relaxation, 2 runs (16 atoms, spin-polarised, 2 steps): 7 s (32 k-points) and 12 s (196 k-points) on 16 vCPUs (AMD EPYC).", "PBEsol+U single point with band energies, 2 runs (16 atoms, 196 k-points, spin-polarised): 13 s (bands at 40 k-points) and 15 s (bands at 51 k-points) on 16 vCPUs (AMD EPYC).", "PBEsol+U DFPT Γ-point phonons, permittivity and Born charges with their ground state (16 atoms, 32 k-points, further k-points of its own for the field's response, spin-polarised): 45 s on 16 vCPUs (AMD EPYC).", "Together these used 2.4 vCPU-hours."]}}